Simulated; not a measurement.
{"fragment": "CH3N(CH)CH2", "formula": "C3H6N", "face": "Ni(111)", "about": "Part of a network of reactions for the thermal atomic layer deposition of Ni on itself. The slab was cut from the crystal at rev-vdW-DF2's lattice (a = 3.497 Å), and is 6.1 Å thick, with its lowest 50% of atoms held. It's a magnet in rev-vdW-DF2, with up to 0.7 μB on an atom, and the learned potentials that proposed its structures take no spin. In rev-vdW-DF2's tests of this slab with Cl, CO and an adatom, a finer k-mesh than the energies' moved an energy of adsorption by up to 0.01 eV (0.8%), a wider cell (where the site was the same) by 0.007 eV (0.4%), and more held layers by 0.01 eV (0.6%), where the percentages are of those energies' mean size. r²SCAN+rVV10 makes the clean slab a stronger magnet than rev-vdW-DF2 does (0.81 μB an atom against 0.65), and can stand apart on it: counted from CH₄ and H₂, it puts a C atom 0.48 eV higher, against at most 0.13 on the pure metals without spin.", "method": "Plane-wave PAW DFT. rev-vdW-DF2 made the structures and vibrations, from starts that learned potentials proposed, and r²SCAN+rVV10, optB88-vdW and RPBE are single points on those structures. optB88-vdW is close kin to rev-vdW-DF2, so their agreement shows little, and RPBE has no dispersion, so it binds large fragments too weakly. A star marks what is adsorbed. Each fragment is alone in its cell on a clean face, where a film that grows is crowded and rough. Energies are electronic, with no zero-point energy unless they say so. The slab is Ni64, with its lowest 32 atoms held, in a cell of 0.85 nm² by 22.5 Å, with a dipole correction. Its k-mesh is 2×2 shifted for structures and 3×3 shifted for energies, which are extrapolated from a Gaussian smearing of 0.2 eV. Each energy had a search for lower electronic states. rev-vdW-DF2's also tested for a magnet, and the other methods have spin only where it found one. Free molecules and solids were relaxed in rev-vdW-DF2 too, in cells and meshes of their own, and each method has one cutoff for them and the slab. Atoms count as bonded within 1.22 times the sum of their covalent radii plus 0.1 Å, and hollows of different stacking aren't told apart. Wavenumbers are with the slab held still, so by the reduced mass the stretch of a bond to one of its atoms is too low, by up to about half where that atom is much the lighter.", "search": "The learned potential PET-MAD relaxed 112 starts, which were made by docking it at random sites. It then tried 64 changes to the lowest. Another learned potential relaxed 144 more starts. DFT relaxed 5 of the proposed structures.", "known_errors": ["Against 9 binding energies of H, O and small molecules on Ru, Rh and Ir, derived from measurements, the mean absolute error was 0.33 eV (29% of the mean size) in rev-vdW-DF2, 0.49 (43%) in r²SCAN+rVV10, 0.33 (29%) in optB88-vdW and 0.29 (25%) in RPBE. In rev-vdW-DF2, all of them were too strong. RPBE's error is mostly that of NH₃ and two alkanes, which it binds too weakly or not at all. In rev-vdW-DF2, 7 differences between them of over 0.2 eV (0.61 on average) were 25% off, and 100% had the right sign. So rev-vdW-DF2 missed our pass mark (0.2 eV and 25%, with differences under 50% off and 85% right in sign). Trends between faces are barely tested. No measured case had a halogen, a precursor or a large ligand, or was on Mo or a compound.", "A random 75 early fragments were searched again, about three times as hard and from another seed. In rev-vdW-DF2 that found a state over 0.1 eV lower (3% of a mean formation energy) in 6 of them, by at most 0.8 eV. The larger ones among them had had about 50 to 65 starts on PET-MAD, where later ones have 112."], "first_starts_that_became_something_else_on_PET-MAD": {"CH3NCH2CH*": 1}, "formation_energy_eV": {"reaction": "3 CH4(g) + NH3(g) → CH3N(CH)CH2* + 4.5 H2(g)", "rev-vdW-DF2": 2.95, "r²SCAN+rVV10": 3.35, "optB88-vdW": 2.98, "RPBE": 4.68, "range": "1.73 eV, 50% of their mean size (0.40 eV without RPBE)", "signs": "agree"}, "in_rev-vdW-DF2": {"bonded": "C to 3 Ni; N to 1 Ni; C to 1 Ni", "bonds_to_the_slab_Å": {"C1–Ni(s)": [1.88, 2.04, 2.09], "N3–Ni(s)": [2.02], "C4–Ni(s)": [1.94]}, "own_bonds_Å": {"C1–N3": 1.41, "N3–C4": 1.46, "N3–C7": 1.47}, "bader_charge_e": -0.36, "bader_charges_e": {"C1": -0.0, "N3": -1.02, "C4": 0.15, "C7": 0.31}, "work_function_eV": {"clean": 5.33, "with_it": 4.12}, "d_band_centre_of_the_bonded_atoms_when_clean_eV": -1.46, "moment_of_the_cell_μB": {"clean": 41.45, "with_it": 39.85}, "largest_move_of_a_slab_atom_Å": 0.12, "wavenumbers_cm-1": "106 120 145 202 262 296 319 397 530 569 612 634 800 956 1045 1060 1080 1135 1228 1259 1382 1409 1430 1434 2793 2916 2931 3008 3012 3039", "poses_and_their_eV_above_it_on_the_structures_mesh": [["C to 3 Ni; N to 1 Ni; C to 1 Ni", 0.0], ["C to 3 Ni; N to 1 Ni; C to 1 Ni", 0.04]], "structure_Å": "C1 0.00 0.00 1.43; H2 -0.10 -0.91 2.07; N3 0.89 0.93 2.02; C4 0.52 2.34 1.96; H5 1.31 2.94 2.44; H6 -0.46 2.51 2.43; C7 1.75 0.51 3.14; H8 1.19 0.61 4.09; H9 2.64 1.15 3.16; H10 2.06 -0.53 2.99; Ni(s) 0.20 -1.48 0.05; Ni(s) -1.12 0.63 0.07; Ni(s) 1.47 0.66 0.11; Ni(s) 0.20 2.82 0.10"}, "run_times": ["a search for a fragment's poses with the learned potential PET-MAD (74 atoms): 360 s on 16 vCPUs (AMD EPYC).", "relaxations with a learned potential, and not DFT (74 atoms): 19 s on one shared H100.", "rev-vdW-DF2 relaxation of a slab, 6 runs (64 to 74 atoms): 78 to 417 s each on 16 vCPUs (AMD EPYC, Intel Xeon).", "rev-vdW-DF2 single point on a slab, with a search for lower electronic states, 3 runs (64 to 74 atoms): 145 to 350 s each on 16 vCPUs (AMD EPYC, Intel Xeon).", "r²SCAN+rVV10 single point on a slab, with a search for lower electronic states, 2 runs (64 to 74 atoms): 401 to 550 s each on 16 vCPUs (AMD EPYC, Intel Xeon).", "optB88-vdW single point on a slab, with a search for lower electronic states, 2 runs (64 to 74 atoms): 158 to 384 s each on 16 vCPUs (AMD EPYC, Intel Xeon).", "RPBE single point on a slab, with a search for lower electronic states, 2 runs (64 to 74 atoms): 119 to 316 s each on 16 vCPUs (AMD EPYC, Intel Xeon).", "rev-vdW-DF2 force constants of an adsorbate by finite differences in the DFT code, 2 runs (74 atoms): 940 to 1,059 s each on 16 vCPUs (AMD EPYC, Intel Xeon)."]}